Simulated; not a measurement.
{"fragment": "CH3OH", "formula": "CH4O", "face": "CoSi₂(111)", "about": "Part of a network of reactions for the thermal atomic layer deposition of CoSi2 on itself. The slab was cut from the crystal at rev-vdW-DF2's lattice (a = 5.349 Å), and is 10.7 Å thick, with its lowest 50% of atoms held and Si outermost. In rev-vdW-DF2 it had the lowest surface energy of 18 endings of 9 low-index faces that aren't polar, each in its smallest cell, at chemical potentials midway between those of the film's equilibria with its two neighbouring solids. In rev-vdW-DF2's tests of this slab with Cl, CO and an adatom, a finer k-mesh than the energies' moved an energy of adsorption by up to 0.02 eV (1.6%), a wider cell (where the site was the same) by 0.01 eV (1.2%), and more held layers by 0.09 eV (7.5%), where the percentages are of those energies' mean size.", "method": "Plane-wave PAW DFT. rev-vdW-DF2 made the structures and vibrations, from starts that learned potentials proposed, and r²SCAN+rVV10, optB88-vdW and RPBE are single points on those structures. optB88-vdW is close kin to rev-vdW-DF2, so their agreement shows little, and RPBE has no dispersion, so it binds large fragments too weakly. A star marks what is adsorbed. Each fragment is alone in its cell on a clean face, where a film that grows is crowded and rough. Energies are electronic, with no zero-point energy unless they say so. The slab is Co36Si72, with its lowest 54 atoms held, in a cell of 1.12 nm² by 27.5 Å, with a dipole correction. Its k-mesh is 2×2 shifted for structures and 3×3 shifted for energies, which are extrapolated from a Gaussian smearing of 0.2 eV. Each energy had a search for lower electronic states. rev-vdW-DF2's also tested for a magnet, and the other methods have spin only where it found one. Free molecules and solids were relaxed in rev-vdW-DF2 too, in cells and meshes of their own, and each method has one cutoff for them and the slab. Atoms count as bonded within 1.22 times the sum of their covalent radii plus 0.1 Å, and hollows of different stacking aren't told apart. Wavenumbers are with the slab held still, so by the reduced mass the stretch of a bond to one of its atoms is too low, by up to about half where that atom is much the lighter.", "search": "The learned potential PET-MAD relaxed 40 starts, which were made by docking it at random sites. It then tried 16 changes to the lowest. Another learned potential relaxed 96 more starts. DFT relaxed 5 of the proposed structures.", "known_errors": ["Against 9 binding energies of H, O and small molecules on Ru, Rh and Ir, derived from measurements, the mean absolute error was 0.33 eV (29% of the mean size) in rev-vdW-DF2, 0.49 (43%) in r²SCAN+rVV10, 0.33 (29%) in optB88-vdW and 0.29 (25%) in RPBE. In rev-vdW-DF2, all of them were too strong. RPBE's error is mostly that of NH₃ and two alkanes, which it binds too weakly or not at all. In rev-vdW-DF2, 7 differences between them of over 0.2 eV (0.61 on average) were 25% off, and 100% had the right sign. So rev-vdW-DF2 missed our pass mark (0.2 eV and 25%, with differences under 50% off and 85% right in sign). Trends between faces are barely tested. No measured case had a halogen, a precursor or a large ligand, or was on Mo or a compound.", "A random 75 early fragments were searched again, about three times as hard and from another seed. In rev-vdW-DF2 that found a state over 0.1 eV lower (3% of a mean formation energy) in 6 of them, by at most 0.8 eV. The larger ones among them had had about 50 to 65 starts on PET-MAD, where later ones have 112."], "adsorption_energy_eV": {"reaction": "CH3OH(g) → CH3OH*", "rev-vdW-DF2": -0.56, "r²SCAN+rVV10": -0.7, "optB88-vdW": -0.56, "RPBE": -0.05, "range": "0.65 eV, 139% of their mean size (0.14 eV without RPBE)", "signs": "agree"}, "formation_energy_eV": {"reaction": "CH4(g) + H2O(g) → CH3OH* + H2(g)", "rev-vdW-DF2": 0.62, "r²SCAN+rVV10": 0.58, "optB88-vdW": 0.59, "RPBE": 1.24, "range": "0.66 eV, 87% of their mean size (0.04 eV without RPBE)", "signs": "agree"}, "desorption": {"about": "Whole, by detailed balance with an ideal gas, assuming that every collision sticks with no barrier, on 15 sites a nm². It may react sooner. The adsorbate's atoms vibrate harmonically on a rigid slab, with imaginary modes and those under 50 cm⁻¹ raised to that, which understates the entropy of what is loosely bound.", "°C": [200, 300, 400], "rev-vdW-DF2_zero_point_change_on_adsorbing_eV": 0.05, "free_energy_of_adsorption_at_10_Pa_eV": {"rev-vdW-DF2": [0.63, 0.86, 1.09], "r²SCAN+rVV10": [0.48, 0.72, 0.94], "optB88-vdW": [0.62, 0.85, 1.08]}, "log10_rate_constant_per_s": {"rev-vdW-DF2": [10.8, 11.7, 12.2], "r²SCAN+rVV10": [9.3, 10.4, 11.1], "optB88-vdW": [10.8, 11.6, 12.2], "range": [1.5, 1.3, 1.1]}, "unbound_at_this_structure_or_too_weakly_bound_for_a_rate_in": ["RPBE"]}, "in_rev-vdW-DF2": {"bonded": "O to 1 Si", "bonds_to_the_slab_Å": {"O5–Si(s)": [1.99]}, "own_bonds_Å": {"C1–H2": 1.1, "C1–H3": 1.1, "C1–H4": 1.1, "C1–O5": 1.46, "O5–H6": 0.98}, "bader_charge_e": -0.04, "bader_charges_e": {"C1": 0.41, "H2": 0.04, "H3": 0.06, "H4": 0.05, "O5": -1.18, "H6": 0.58}, "work_function_eV": {"clean": 5.15, "with_it": 4.2}, "largest_move_of_a_slab_atom_Å": 0.03, "wavenumbers_cm-1": "57 67 104 149 167 251 569 911 1029 1126 1264 1406 1434 1438 2962 3053 3066 3457", "structure_Å": "C1 0.00 0.00 2.87; H2 -0.39 0.00 3.90; H3 0.49 -0.95 2.65; H4 0.69 0.83 2.69; O5 -1.14 0.07 1.95; H6 -1.65 0.91 2.05; Si(s) -0.88 -0.11 -0.02"}, "run_times": ["a search for a fragment's poses with the learned potential PET-MAD (114 atoms): 415 s on 16 vCPUs (AMD EPYC).", "relaxations with a learned potential, and not DFT (114 atoms): 29 s on one shared H100.", "rev-vdW-DF2 relaxation of a slab, 6 runs (108 to 114 atoms): 32 to 490 s each on 16 vCPUs (AMD EPYC).", "rev-vdW-DF2 single point on a slab, with a search for lower electronic states, 3 runs (108 to 114 atoms): 19 to 297 s each on 16 vCPUs (AMD EPYC).", "r²SCAN+rVV10 single point on a slab, with a search for lower electronic states, 2 runs (108 to 114 atoms): 115 to 289 s each on 16 vCPUs (AMD EPYC).", "optB88-vdW single point on a slab, with a search for lower electronic states, 2 runs (108 to 114 atoms): 45 to 101 s each on 16 vCPUs (AMD EPYC).", "RPBE single point on a slab, with a search for lower electronic states, 2 runs (108 to 114 atoms): 34 to 68 s each on 16 vCPUs (AMD EPYC).", "rev-vdW-DF2 force constants of an adsorbate by finite differences in the DFT code (114 atoms): 753 s on 16 vCPUs (AMD EPYC)."]}